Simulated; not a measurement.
{"formula": "CaZnSbF", "space_group": "P4/nmm", "property": "phonon spectrum", "method": {"name": "harmonic phonons by finite displacements in r²SCAN", "program": "The DFT code for the forces and phonopy 4.13 for the interpolation, with our own scripts for the force constants and sums", "known_error": "In our tests of r²SCAN on insulators without moments, the highest optical frequency at Γ, without any longitudinal shift, was typically 1.3% from the measured one (91 crystals) and the entropy at 298 K 1.2% (62), with nine in ten within about 6 and 4%, but one soft polar mode was 30% too low."}, "notes": ["The force constants are from frozen waves at 7 distinct wavevectors, on a superlattice that is at least 11 Å across.", "The LO–TO splitting is from Born charges and ε∞ found by perturbation theory with r²SCAN.", "The optical frequencies at Γ are without the shift of the longitudinal modes.", "The sums over the modes are given whether or not the crystal survives to each temperature, and leave out anharmonicity and thermal expansion.", "An instability between the calculated wavevectors could be missed, as could a weak one to a uniform strain.", "The Debye temperature is that of a Debye spectrum with the same mean frequency, and can lie far from the usual one, which rests on the sound waves.", "The dispersion's lines are in the reciprocal axes of the conventional cell, and run from Γ up to the wave that doubles the primitive cell. A point with * is interpolated, which is least sure for the lowest branches, and can make a real mode imaginary. At ζ = 0 the longitudinal modes have their shift for that direction.", "The values leave out spin–orbit coupling.", "The remaining notes are on the crystal's structure and ground state.", "With spin–orbit coupling a gap in r²SCAN is usually too narrow, so it needn't be nearer the real one than the gap without."], "caution": "The crystal's structure or ground state is in some doubt; see the notes after the results.", "structure": {"origin_choice": 2, "cell": {"a": 4.162, "c": 9.204}, "sites": [["Ca", "2c", 0.25, 0.25, 0.3717], ["Zn", "2a", 0.75, 0.25, 0], ["Sb", "2c", 0.25, 0.25, 0.812], ["F", "2b", 0.75, 0.25, 0.5]], "relaxed_in": "r²SCAN", "starting_structure": "a calculated one from the Alexandria database"}, "values": {"has_imaginary_modes": false, "highest_frequency_cm-1": 381, "optical_frequencies_at_gamma_cm-1": [56, 56, 75, 75, 96, 122, 135, 135, 149, 156, 156, 164, 164, 191, 208, 219, 219, 222, 269, 270, 270], "highest_longitudinal_frequency_at_gamma_cm-1": 381, "frequencies_at_zone_boundary_cm-1": {"Z": [28, 28, 35, 35, 55, 87, 87, 96, 123, 130, 130, 158, 160, 160, 160, 160, 209, 214, 220, 221, 221, 269, 269, 381], "X": [45, 45, 51, 51, 106, 106, 113, 113, 132, 132, 147, 147, 153, 153, 175, 175, 206, 206, 238, 238, 241, 241, 272, 272], "R": [46, 46, 55, 55, 92, 92, 114, 114, 130, 130, 148, 148, 157, 157, 176, 176, 205, 205, 232, 232, 241, 241, 280, 280], "M": [48, 48, 86, 86, 103, 103, 129, 129, 133, 133, 138, 138, 162, 162, 183, 183, 183, 183, 228, 228, 234, 234, 297, 297], "A": [53, 53, 85, 85, 103, 103, 123, 123, 126, 126, 149, 149, 165, 165, 183, 183, 186, 186, 229, 229, 231, 231, 293, 293]}, "dispersion_cm-1": {"(ζ, 0, 0)": {"ζ = 0": [0, 0, 0, 56, 56, 75, 77, 96, 122, 135, 149, 156, 156, 156, 164, 164, 191, 208, 219, 222, 265, 269, 270, 270], "ζ = 1/8*": [11, 21, 41, 59, 70, 79, 81, 93, 121, 136, 150, 155, 158, 160, 161, 171, 188, 196, 220, 222, 259, 268, 270, 272], "ζ = 1/4*": [21, 40, 62, 63, 81, 93, 96, 100, 120, 138, 148, 151, 156, 159, 166, 179, 186, 194, 223, 224, 248, 262, 267, 279], "ζ = 3/8*": [32, 48, 57, 59, 89, 110, 110, 115, 120, 142, 143, 143, 152, 159, 171, 176, 195, 208, 230, 231, 244, 253, 266, 279], "ζ = 1/2": [45, 45, 51, 51, 106, 106, 113, 113, 132, 132, 147, 147, 153, 153, 175, 175, 206, 206, 238, 238, 241, 241, 272, 272]}, "(ζ, ζ, 0)": {"ζ = 0": [0, 0, 0, 56, 56, 75, 77, 96, 122, 135, 149, 156, 156, 156, 164, 164, 191, 208, 219, 222, 265, 269, 270, 270], "ζ = 1/8*": [27, 35, 47, 71, 72, 82, 87, 91, 115, 142, 150, 155, 160, 162, 164, 173, 185, 191, 214, 225, 254, 259, 275, 278], "ζ = 1/4*": [43, 54, 70, 82, 94, 94, 100, 107, 117, 140, 148, 152, 157, 166, 170, 183, 199, 199, 204, 228, 232, 246, 284, 288], "ζ = 3/8*": [45, 52, 80, 85, 102, 103, 106, 126, 126, 138, 139, 147, 159, 166, 180, 184, 191, 199, 221, 224, 228, 239, 293, 294], "ζ = 1/2": [48, 48, 86, 86, 103, 103, 129, 129, 133, 133, 138, 138, 162, 162, 183, 183, 183, 183, 228, 228, 234, 234, 297, 297]}, "(0, 0, ζ)": {"ζ = 0": [0, 0, 0, 56, 56, 75, 75, 122, 124, 135, 135, 149, 156, 156, 164, 164, 208, 214, 219, 219, 222, 270, 270, 381], "ζ = 1/8*": [8, 8, 18, 53, 53, 78, 78, 120, 122, 134, 134, 151, 156, 156, 164, 164, 208, 214, 219, 219, 222, 270, 270, 381], "ζ = 1/4*": [16, 16, 34, 47, 47, 82, 82, 111, 122, 132, 132, 155, 157, 157, 163, 163, 208, 214, 220, 220, 221, 269, 269, 381], "ζ = 3/8*": [23, 23, 40, 40, 48, 86, 86, 101, 123, 131, 131, 157, 159, 159, 161, 161, 209, 214, 220, 220, 220, 269, 269, 381], "ζ = 1/2": [28, 28, 35, 35, 55, 87, 87, 96, 123, 130, 130, 158, 160, 160, 160, 160, 209, 214, 220, 221, 221, 269, 269, 381]}}, "density_of_states": {"bin_width_cm-1": 20, "percent_of_modes": [0, 2, 9, 4, 7, 11, 7, 13, 10, 7, 6, 9, 4, 4, 5, 0, 0, 0, 0]}, "mean_frequency_cm-1": 156, "mean_frequency_by_element_cm-1": {"Ca": 159, "Zn": 123, "Sb": 111, "F": 231}, "debye_temperature_of_the_mean_frequency_K": 299, "widest_gap_cm-1": 0, "zero_point_energy_meV_per_atom": 29.0, "vibrational_free_energy_meV_per_atom": {"50 K": 28, "100 K": 24, "200 K": 3, "298 K": -30, "600 K": -171, "1000 K": -419}, "vibrational_entropy_J_per_K_mol_atoms": {"50 K": 4.6, "100 K": 13.1, "200 K": 26.8, "298 K": 35.9, "600 K": 52.9, "1000 K": 65.5}, "isochoric_heat_capacity_J_per_K_mol_atoms": {"50 K": 8.1, "100 K": 16.5, "200 K": 22.1, "298 K": 23.6, "600 K": 24.6, "1000 K": 24.8}, "isochoric_specific_heat_at_298_K_J_per_g_K": 0.383, "mean_on_site_force_constant_N_per_m": {"Ca": 68, "Zn": 67, "Sb": 109, "F": 62}, "rms_displacement_along_one_axis_at_298_K_Å": {"Ca": 0.12, "Zn": 0.133, "Sb": 0.116, "F": 0.116}, "rms_displacement_along_one_axis_at_0_K_Å": {"Ca": 0.056, "Zn": 0.052, "Sb": 0.041, "F": 0.065}, "rms_displacement_by_axis_at_298_K_Å": {"Ca": {"c": 0.131, "perpendicular to c": 0.114}, "Zn": {"c": 0.146, "perpendicular to c": 0.126}, "Sb": {"c": 0.117, "perpendicular to c": 0.115}, "F": {"c": 0.116, "perpendicular to c": 0.116}}}, "ground_state": {"method": "r²SCAN", "program": "dft", "energy_above_hull_meV_per_atom": 44, "magnetic_order": "none"}, "notes_on_the_results": {"notes": ["The zone's boundary is listed only where a wave doubles the cell. The softest mode there has 45% of its kinetic energy on Sb, 31% on Ca, 12% on Zn and 12% on F, and moves the atoms mostly perpendicular to c. Ca moves furthest.", "The spectrum has no gap wider than 6 cm⁻¹.", "The remaining notes are on the crystal's structure and ground state.", "Without spin–orbit coupling, a narrow gap in r²SCAN of a compound of Sb, Te, Hg or Tl can be too wide as well as too narrow."]}, "run_times": {"this_property": ["r²SCAN single point (8 atoms, 512 k-points): 14 s on 4 vCPUs (AMD EPYC).", "r²SCAN single point, 30 runs: from 17 s (8 atoms, 512 k-points) to 2.5 min (32 atoms, 128 k-points) on 16 vCPUs, summing to 30 min.", "r²SCAN DFPT permittivity and Born charges with their ground state (8 atoms, 256 k-points, further k-points of its own for the field's response): 49 s on 16 vCPUs (AMD EPYC).", "phonopy, phonon spectrum and thermal properties from given force constants (8 atoms): 1 s on 4 vCPUs (Intel Xeon).", "phonopy, phonon density of states from given force constants (8 atoms): 1 s on 4 vCPUs (Intel Xeon).", "phonopy, phonon dispersion from given force constants (8 atoms): 1 s on 4 vCPUs (Intel Xeon).", "Together these used 8.2 vCPU-hours."]}}